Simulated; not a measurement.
{"material": "amorphous Tb₂O₃ on Si", "family": "amorphous insulators on silicon, germanium and other cubic channels", "design": {"channel": "Si", "host": "Tb", "guest": null, "share": 0.2, "nitrogen": 0}, "what": "one periodic stack of partly crystallised Tb₂O₃ and Si(001), with two interfaces", "formula": "Tb42O79Si88", "method": "A stack is periodic, with two abrupt interfaces on Si(001), and has no native oxide, interlayer, hydrogen or fixed charge. The insulator has just enough extra anions to take the electrons of the faces' cut bonds. The insulator was melted and quenched between the faces by the learned potential PET-MAD, with every mass set to 25 u, under restraints that keep the channel whole, its back bonds free of anions, the anions apart and the film unpolarised. Then r²SCAN relaxed it for up to about eight steps at one k-point, with the channel's inner planes held, and lined up the two sides by the potentials at their atoms. The insulator's edges are medians over 6 cells of the glass alone, which PET-MAD quenched and r²SCAN relaxed. They are from PBE0 with 1/ε∞ of exact exchange, in one snapshot of PET-MAD's zero-point and 300 K vibrations. The channel's edges are HSE06's at r²SCAN's lattice, with the valence edge raised as spin–orbit coupling raises r²SCAN's. The code is our DFT code, but for the channel's lattice and spin–orbit shift and the glass's ε∞, which are VASP's.", "check_against_measurements": {"summary": "This method failed its check, against internal photoemission from one group on 12 channels and photoemission from seven groups on silicon. Between channels, a change in the insulator's conduction edge over the channel's valence edge was 0.68 eV off (root mean square), where 0.5 was allowed and predicting no change gives 0.70. A change of insulator was 0.69 eV off for electrons, against 0.64, and 0.87 for holes, against 0.92. Without silica, both were about twice as far off as predicting no change. Against internal photoemission, the conduction edges of insulators other than silica lay 0.5 eV too low on silicon, on average, and 0.5 eV too high on germanium. Barriers for holes were 0.7 eV too high on average, and Al₂O₃'s and HfO₂'s on silicon 0.9 to 2.3 eV too high. Nine of the alloy channels weren't compared, SiGe among them. The channel's gap, which the barrier for electrons subtracts, is unchecked, as are the density, the permittivity and the bonds.", "properties": {}}, "known_limit": "Where our DFT code holds a lanthanide's 4f shell in the core, it uses pslibrary's PAW files with an added f projector. That projector was set by agreement with VASP, so a repeat in VASP isn't wholly independent.", "caveats": ["The potential feels no long-range field, and it sets where the ions near the interface end up, and so the interface's dipole. Melting eight pairs again in r²SCAN moved their mean barriers by up to 0.7 eV, and the standard errors leave that out.", "A stack has a gap if r²SCAN gives it over 0.3 eV at its one k-point. The others are averaged in, and the mean is unsound if they are the majority.", "The learned potential treated Tb as Y. DFT has Tb with its 4f shell in the core, so the edges leave out any 4f levels.", "By our own rule, a cell is partly crystallised if its cations' strongest Bragg peak is over half a perfect crystal's. Glassy ones have 0.15 to 0.4 of it, and some lie between.", "The hybrid's gaps of these glasses can miss those of real films by about 2 eV either way. Silica's is 9.9 eV against a measured 8.9 (Afanas'ev and Stesmans, 2000)."], "this_stack": {"electron_barrier_ev": 1.807, "hole_barrier_ev": 2.235, "r2scan_gap_at_one_k_point_ev": 1.226}, "mean_of_all_stacks": {"electron_barrier_ev": 1.455, "hole_barrier_ev": 2.587, "percent_with_a_gap": 100.0}, "partly_crystallised": true, "strongest_bragg_peak_of_the_cations": 0.509, "mean_atom_of_the_channel_faces": {"bonds_to_insulator_anions": 2.0, "bonds_to_insulator_cations": 0.0, "bonds_along_the_face": 0.0, "share_with_under_four_bonds": 0.0}, "largest_force_left_ev_angstrom": 0.065, "quench_ps": 13.8, "structure_from_learned_potential": {"lattice_angstrom": [[10.88, 0.0, 0.0], [0.0, 10.88, 0.0], [0.0, 0.0, 30.384]], "sites_fractional": [["Si", 0.0354, 0.0238, 0.4439], ["Si", 0.2428, 0.2304, 0.4466], ["Si", 0.9781, 0.4805, 0.4492], ["Si", 0.2732, 0.767, 0.4474], ["Si", 0.4709, 0.983, 0.448], ["Si", 0.7703, 0.2681, 0.4482], ["Si", 0.5256, 0.5189, 0.4481], ["Si", 0.7268, 0.7424, 0.454], ["Si", 0.1265, 0.3763, 0.4052], ["Si", 0.375, 0.1229, 0.4005], ["Si", 0.1356, 0.8766, 0.401], ["Si", 0.3797, 0.6235, 0.4042], ["Si", 0.6312, 0.3777, 0.4032], ["Si", 0.8798, 0.1266, 0.4037], ["Si", 0.6225, 0.8775, 0.4057], ["Si", 0.8712, 0.6306, 0.4076], ["Si", 0.0028, 0.2526, 0.3584], ["Si", 0.2525, 0.0012, 0.3554], ["Si", 0.9995, 0.7503, 0.3602], ["Si", 0.251, 0.5003, 0.3595], ["Si", 0.503, 0.2524, 0.3588], ["Si", 0.7506, 0.0, 0.3599], ["Si", 0.5015, 0.7517, 0.3587], ["Si", 0.754, 0.505, 0.3586], ["Si", 0.125, 0.125, 0.3133], ["Si", 0.375, 0.375, 0.3133], ["Si", 0.125, 0.625, 0.3133], ["Si", 0.375, 0.875, 0.3133], ["Si", 0.625, 0.125, 0.3133], ["Si", 0.875, 0.375, 0.3133], ["Si", 0.625, 0.625, 0.3133], ["Si", 0.875, 0.875, 0.3133], ["Si", 0.0, 0.0, 0.2686], ["Si", 0.25, 0.25, 0.2686], ["Si", 0.0, 0.5, 0.2686], ["Si", 0.25, 0.75, 0.2686], ["Si", 0.5, 0.0, 0.2686], ["Si", 0.75, 0.25, 0.2686], ["Si", 0.5, 0.5, 0.2686], ["Si", 0.75, 0.75, 0.2686], ["Si", 0.125, 0.375, 0.2238], ["Si", 0.375, 0.125, 0.2238], ["Si", 0.125, 0.875, 0.2238], ["Si", 0.375, 0.625, 0.2238], ["Si", 0.625, 0.375, 0.2238], ["Si", 0.875, 0.125, 0.2238], ["Si", 0.625, 0.875, 0.2238], ["Si", 0.875, 0.625, 0.2238], ["Si", 0.0, 0.25, 0.179], ["Si", 0.25, 0.0, 0.179], ["Si", 0.0, 0.75, 0.179], ["Si", 0.25, 0.5, 0.179], ["Si", 0.5, 0.25, 0.179], ["Si", 0.75, 0.0, 0.179], ["Si", 0.5, 0.75, 0.179], ["Si", 0.75, 0.5, 0.179], ["Si", 0.125, 0.125, 0.1343], ["Si", 0.375, 0.375, 0.1343], ["Si", 0.125, 0.625, 0.1343], ["Si", 0.375, 0.875, 0.1343], ["Si", 0.625, 0.125, 0.1343], ["Si", 0.875, 0.375, 0.1343], ["Si", 0.625, 0.625, 0.1343], ["Si", 0.875, 0.875, 0.1343], ["Si", 0.9968, 0.0029, 0.0874], ["Si", 0.2488, 0.2515, 0.0886], ["Si", 0.0024, 0.4987, 0.0886], ["Si", 0.2465, 0.7536, 0.0904], ["Si", 0.5, 0.0003, 0.0916], ["Si", 0.747, 0.2552, 0.0879], ["Si", 0.502, 0.5002, 0.0875], ["Si", 0.7489, 0.7515, 0.0885], ["Si", 0.1291, 0.3761, 0.0413], ["Si", 0.3765, 0.1224, 0.0469], ["Si", 0.1264, 0.8787, 0.0433], ["Si", 0.3747, 0.6325, 0.0464], ["Si", 0.6272, 0.381, 0.0389], ["Si", 0.8718, 0.1317, 0.0424], ["Si", 0.6267, 0.8863, 0.0451], ["Si", 0.8745, 0.6236, 0.044], ["Si", 0.9847, 0.2671, 0.9969], ["Si", 0.2755, 0.9836, 0.0001], ["Si", 0.0165, 0.7345, 0.001], ["Si", 0.2368, 0.5299, 0.0], ["Si", 0.509, 0.2304, 0.0008], ["Si", 0.7231, 0.0338, 0.9972], ["Si", 0.4811, 0.7776, 0.0037], ["Si", 0.7834, 0.4827, 0.9928], ["Tb", 0.9017, 0.3216, 0.7499], ["Tb", 0.4165, 0.6396, 0.9051], ["O", 0.5692, 0.4046, 0.771], ["O", 0.5749, 0.3926, 0.5769], ["Tb", 0.5983, 0.7806, 0.8182], ["Tb", 0.1836, 0.1822, 0.5463], ["O", 0.2237, 0.0422, 0.9552], ["O", 0.3867, 0.7365, 0.5858], ["O", 0.3801, 0.2845, 0.8651], ["Tb", 0.2208, 0.7092, 0.6292], ["O", 0.7312, 0.6305, 0.7976], ["Tb", 0.0614, 0.0665, 0.8171], ["O", 0.5496, 0.967, 0.7953], ["O", 0.2861, 0.5104, 0.9499], ["O", 0.616, 0.7863, 0.7145], ["O", 0.7842, 0.5294, 0.5565], ["O", 0.9456, 0.15, 0.5515], ["O", 0.4337, 0.2729, 0.9571], ["Tb", 0.7354, 0.4428, 0.6397], ["O", 0.1343, 0.1296, 0.4645], ["Tb", 0.926, 0.7369, 0.8028], ["O", 0.4354, 0.7854, 0.8595], ["O", 0.2861, 0.9397, 0.787], ["O", 0.3772, 0.8771, 0.9874], ["O", 0.8276, 0.6329, 0.6454], ["O", 0.2512, 0.9802, 0.5589], ["O", 0.5864, 0.0412, 0.7066], ["O", 0.3789, 0.8679, 0.4637], ["O", 0.2747, 0.5017, 0.605], ["Tb", 0.0915, 0.9303, 0.9109], ["O", 0.2106, 0.7189, 0.4926], ["O", 0.9126, 0.081, 0.8667], ["O", 0.6418, 0.0605, 0.5654], ["O", 0.7593, 0.1667, 0.7662], ["Tb", 0.1918, 0.5421, 0.5388], ["O", 0.9233, 0.9004, 0.5721], ["O", 0.8122, 0.0215, 0.6612], ["O", 0.1295, 0.1677, 0.617], ["O", 0.1068, 0.3845, 0.8914], ["Tb", 0.7448, 0.7669, 0.9442], ["O", 0.4832, 0.4588, 0.4946], ["O", 0.9334, 0.7987, 0.7292], ["Tb", 0.5794, 0.2285, 0.7367], ["O", 0.1276, 0.9058, 0.6467], ["O", 0.8765, 0.37, 0.4634], ["Tb", 0.1057, 0.8568, 0.5365], ["O", 0.1518, 0.7134, 0.7683], ["O", 0.5379, 0.5, 0.8737], ["O", 0.2928, 0.0354, 0.7038], ["O", 0.1305, 0.5806, 0.6769], ["Tb", 0.4676, 0.912, 0.558], ["Tb", 0.6244, 0.5707, 0.7381], ["Tb", 0.7491, 0.5408, 0.8646], ["O", 0.2578, 0.5713, 0.8535], ["O", 0.0671, 0.0713, 0.7467], ["Tb", 0.6333, 0.0886, 0.6377], ["O", 0.6374, 0.7463, 0.5825], ["O", 0.965, 0.5192, 0.7693], ["O", 0.0509, 0.3147, 0.7053], ["O", 0.0567, 0.8691, 0.8399], ["Tb", 0.2935, 0.0626, 0.6346], ["O", 0.7568, 0.3404, 0.8779], ["O", 0.542, 0.7186, 0.9595], ["Tb", 0.5622, 0.2959, 0.8986], ["O", 0.6242, 0.6289, 0.468], ["O", 0.2016, 0.0893, 0.8691], ["Tb", 0.11, 0.5906, 0.91], ["Tb", 0.5159, 0.2397, 0.529], ["O", 0.5444, 0.5448, 0.6629], ["O", 0.8841, 0.3736, 0.9792], ["O", 0.9871, 0.9516, 0.4868], ["O", 0.1089, 0.3662, 0.5579], ["O", 0.2968, 0.2881, 0.6707], ["Tb", 0.1125, 0.3698, 0.6392], ["Tb", 0.846, 0.7097, 0.582], ["O", 0.4022, 0.1991, 0.7724], ["Tb", 0.5282, 0.7424, 0.6463], ["Tb", 0.2425, 0.2439, 0.9172], ["Tb", 0.4006, 0.0831, 0.8304], ["O", 0.7098, 0.7395, 0.8786], ["O", 0.342, 0.7607, 0.6885], ["Tb", 0.1387, 0.8998, 0.7234], ["O", 0.5757, 0.1243, 0.8663], ["O", 0.7652, 0.8101, 0.4989], ["Tb", 0.249, 0.7775, 0.8294], ["O", 0.9075, 0.3613, 0.6182], ["O", 0.0367, 0.2077, 0.9517], ["Tb", 0.9455, 0.6071, 0.7037], ["O", 0.9607, 0.5904, 0.8595], ["O", 0.6214, 0.1402, 0.9816], ["O", 0.7845, 0.4546, 0.7099], ["O", 0.4458, 0.6367, 0.7749], ["Tb", 0.8078, 0.0189, 0.5253], ["O", 0.4748, 0.9547, 0.6272], ["O", 0.1146, 0.6211, 0.9877], ["Tb", 0.9109, 0.3576, 0.5472], ["Tb", 0.9765, 0.038, 0.6221], ["Tb", 0.0988, 0.4596, 0.8177], ["Tb", 0.2767, 0.6019, 0.7323], ["Tb", 0.2239, 0.2232, 0.7321], ["O", 0.77, 0.963, 0.9545], ["Tb", 0.7333, 0.0665, 0.829], ["O", 0.0822, 0.6844, 0.5732], ["O", 0.7186, 0.2164, 0.4948], ["O", 0.5009, 0.045, 0.495], ["Tb", 0.5952, 0.5717, 0.5454], ["Tb", 0.4315, 0.3812, 0.6298], ["O", 0.2501, 0.4236, 0.7694], ["Tb", 0.4426, 0.9229, 0.7334], ["O", 0.3835, 0.205, 0.5821], ["O", 0.7888, 0.8909, 0.7989], ["O", 0.3102, 0.2651, 0.4927], ["O", 0.007, 0.2769, 0.8139], ["Tb", 0.4136, 0.4363, 0.8135], ["O", 0.2042, 0.7702, 0.9054], ["O", 0.0241, 0.5203, 0.497], ["O", 0.6, 0.2768, 0.6632], ["Tb", 0.9374, 0.2689, 0.8886], ["O", 0.9666, 0.7784, 0.9523], ["O", 0.7573, 0.555, 0.947], ["Tb", 0.7628, 0.9322, 0.7259]]}, "structure_after_r2scan": {"lattice_angstrom": [[10.88, 0.0, 0.0], [0.0, 10.88, 0.0], [0.0, 0.0, 30.384]], "sites_fractional": [["Si", 0.0319, 0.0195, 0.4419], ["Si", 0.2373, 0.2281, 0.446], ["Si", 0.9736, 0.4784, 0.4495], ["Si", 0.2739, 0.7631, 0.4459], ["Si", 0.469, 0.98, 0.4485], ["Si", 0.766, 0.2647, 0.4485], ["Si", 0.5201, 0.5174, 0.448], ["Si", 0.7191, 0.7382, 0.4533], ["Si", 0.1237, 0.3766, 0.4055], ["Si", 0.3735, 0.1217, 0.4011], ["Si", 0.1349, 0.8737, 0.4002], ["Si", 0.379, 0.6218, 0.4025], ["Si", 0.6278, 0.3757, 0.4037], ["Si", 0.8758, 0.1245, 0.4034], ["Si", 0.6191, 0.8758, 0.4052], ["Si", 0.868, 0.629, 0.4082], ["Si", 0.001, 0.2513, 0.3584], ["Si", 0.252, 0.0, 0.3553], ["Si", 0.9974, 0.748, 0.3599], ["Si", 0.2491, 0.4984, 0.3589], ["Si", 0.5011, 0.2508, 0.3587], ["Si", 0.7484, 0.9979, 0.3594], ["Si", 0.5005, 0.7507, 0.3578], ["Si", 0.752, 0.5031, 0.3588], ["Si", 0.125, 0.125, 0.3133], ["Si", 0.375, 0.375, 0.3133], ["Si", 0.125, 0.625, 0.3133], ["Si", 0.375, 0.875, 0.3133], ["Si", 0.625, 0.125, 0.3133], ["Si", 0.875, 0.375, 0.3133], ["Si", 0.625, 0.625, 0.3133], ["Si", 0.875, 0.875, 0.3133], ["Si", 0.0, 0.0, 0.2686], ["Si", 0.25, 0.25, 0.2686], ["Si", 0.0, 0.5, 0.2686], ["Si", 0.25, 0.75, 0.2686], ["Si", 0.5, 0.0, 0.2686], ["Si", 0.75, 0.25, 0.2686], ["Si", 0.5, 0.5, 0.2686], ["Si", 0.75, 0.75, 0.2686], ["Si", 0.125, 0.375, 0.2238], ["Si", 0.375, 0.125, 0.2238], ["Si", 0.125, 0.875, 0.2238], ["Si", 0.375, 0.625, 0.2238], ["Si", 0.625, 0.375, 0.2238], ["Si", 0.875, 0.125, 0.2238], ["Si", 0.625, 0.875, 0.2238], ["Si", 0.875, 0.625, 0.2238], ["Si", 0.0, 0.25, 0.179], ["Si", 0.25, 0.0, 0.179], ["Si", 0.0, 0.75, 0.179], ["Si", 0.25, 0.5, 0.179], ["Si", 0.5, 0.25, 0.179], ["Si", 0.75, 0.0, 0.179], ["Si", 0.5, 0.75, 0.179], ["Si", 0.75, 0.5, 0.179], ["Si", 0.125, 0.125, 0.1343], ["Si", 0.375, 0.375, 0.1343], ["Si", 0.125, 0.625, 0.1343], ["Si", 0.375, 0.875, 0.1343], ["Si", 0.625, 0.125, 0.1343], ["Si", 0.875, 0.375, 0.1343], ["Si", 0.625, 0.625, 0.1343], ["Si", 0.875, 0.875, 0.1343], ["Si", 0.9978, 0.0011, 0.0879], ["Si", 0.2495, 0.2501, 0.0892], ["Si", 0.0029, 0.4976, 0.0888], ["Si", 0.2469, 0.7521, 0.0904], ["Si", 0.5003, 0.9992, 0.0918], ["Si", 0.7475, 0.2539, 0.0882], ["Si", 0.5026, 0.4991, 0.0878], ["Si", 0.7495, 0.7503, 0.0888], ["Si", 0.129, 0.3728, 0.0419], ["Si", 0.3741, 0.1191, 0.0476], ["Si", 0.1249, 0.8754, 0.0434], ["Si", 0.3747, 0.6297, 0.0466], ["Si", 0.6258, 0.378, 0.0392], ["Si", 0.8717, 0.1281, 0.0433], ["Si", 0.626, 0.8823, 0.0458], ["Si", 0.8731, 0.6213, 0.0445], ["Si", 0.9834, 0.2639, 0.9981], ["Si", 0.2743, 0.9792, 0.0007], ["Si", 0.0161, 0.7289, 0.0011], ["Si", 0.2363, 0.5258, 0.0009], ["Si", 0.5089, 0.2245, 0.002], ["Si", 0.7239, 0.0285, 0.9985], ["Si", 0.4803, 0.7748, 0.0041], ["Si", 0.7821, 0.4792, 0.9939], ["Tb", 0.9013, 0.3086, 0.7489], ["Tb", 0.416, 0.6309, 0.9054], ["O", 0.5755, 0.3906, 0.7728], ["O", 0.5663, 0.3856, 0.5755], ["Tb", 0.5972, 0.7694, 0.8165], ["Tb", 0.1632, 0.1677, 0.5444], ["O", 0.2209, 0.0362, 0.9558], ["O", 0.4067, 0.7033, 0.5812], ["O", 0.3818, 0.2723, 0.8657], ["Tb", 0.2307, 0.6954, 0.6268], ["O", 0.7332, 0.6181, 0.798], ["Tb", 0.0647, 0.0531, 0.8161], ["O", 0.551, 0.96, 0.7946], ["O", 0.2852, 0.5027, 0.951], ["O", 0.6167, 0.7753, 0.7179], ["O", 0.7702, 0.5229, 0.5588], ["O", 0.9481, 0.1463, 0.5482], ["O", 0.4332, 0.2649, 0.9581], ["Tb", 0.7303, 0.435, 0.638], ["O", 0.1288, 0.1262, 0.4626], ["Tb", 0.9256, 0.7233, 0.8022], ["O", 0.4351, 0.7773, 0.8589], ["O", 0.2812, 0.9338, 0.7872], ["O", 0.3782, 0.8755, 0.9878], ["O", 0.8139, 0.6298, 0.6469], ["O", 0.2276, 0.9708, 0.5605], ["O", 0.5839, 0.0281, 0.7052], ["O", 0.377, 0.8647, 0.4638], ["O", 0.2724, 0.4874, 0.6048], ["Tb", 0.0876, 0.9225, 0.9108], ["O", 0.2127, 0.705, 0.4899], ["O", 0.9176, 0.0661, 0.8674], ["O", 0.6534, 0.0325, 0.5668], ["O", 0.7595, 0.1478, 0.7651], ["Tb", 0.1956, 0.5277, 0.5371], ["O", 0.924, 0.8896, 0.5692], ["O", 0.8119, 0.0099, 0.6611], ["O", 0.1232, 0.1579, 0.6169], ["O", 0.1087, 0.3744, 0.891], ["Tb", 0.7427, 0.7612, 0.9442], ["O", 0.4705, 0.4582, 0.4941], ["O", 0.9321, 0.7855, 0.7293], ["Tb", 0.5791, 0.2154, 0.7368], ["O", 0.1251, 0.8889, 0.6473], ["O", 0.8728, 0.3669, 0.4626], ["Tb", 0.1016, 0.841, 0.5329], ["O", 0.1541, 0.6999, 0.7675], ["O", 0.5375, 0.4894, 0.8741], ["O", 0.2903, 0.0227, 0.7022], ["O", 0.1331, 0.5746, 0.6754], ["Tb", 0.5014, 0.8928, 0.5571], ["Tb", 0.6277, 0.5569, 0.7387], ["Tb", 0.7486, 0.5304, 0.8651], ["O", 0.2578, 0.5611, 0.8541], ["O", 0.0614, 0.0584, 0.7447], ["Tb", 0.6337, 0.0781, 0.6373], ["O", 0.6425, 0.7493, 0.583], ["O", 0.963, 0.5081, 0.7688], ["O", 0.0522, 0.3082, 0.7051], ["O", 0.0565, 0.8567, 0.8399], ["Tb", 0.2932, 0.0519, 0.6315], ["O", 0.7578, 0.328, 0.8785], ["O", 0.5403, 0.7149, 0.96], ["Tb", 0.5634, 0.2852, 0.8997], ["O", 0.616, 0.6274, 0.4688], ["O", 0.2012, 0.0802, 0.8696], ["Tb", 0.1097, 0.581, 0.9101], ["Tb", 0.4996, 0.2426, 0.5259], ["O", 0.5411, 0.5338, 0.6637], ["O", 0.8836, 0.3709, 0.9811], ["O", 0.9846, 0.944, 0.4841], ["O", 0.1035, 0.3581, 0.5573], ["O", 0.2948, 0.2709, 0.6696], ["Tb", 0.1114, 0.3592, 0.6374], ["Tb", 0.8422, 0.7002, 0.582], ["O", 0.4018, 0.1889, 0.7727], ["Tb", 0.5388, 0.7331, 0.6491], ["Tb", 0.2429, 0.2345, 0.9183], ["Tb", 0.4008, 0.0725, 0.8313], ["O", 0.7062, 0.7308, 0.8786], ["O", 0.3488, 0.749, 0.6875], ["Tb", 0.1358, 0.8854, 0.7221], ["O", 0.5765, 0.1125, 0.8672], ["O", 0.7539, 0.8094, 0.498], ["Tb", 0.2481, 0.7671, 0.8295], ["O", 0.9062, 0.359, 0.6173], ["O", 0.0346, 0.2037, 0.953], ["Tb", 0.9457, 0.5947, 0.7023], ["O", 0.9606, 0.5782, 0.8594], ["O", 0.6216, 0.1344, 0.9831], ["O", 0.7854, 0.4422, 0.7087], ["O", 0.447, 0.6223, 0.7754], ["Tb", 0.8098, 0.0139, 0.5223], ["O", 0.4751, 0.9385, 0.6254], ["O", 0.1144, 0.616, 0.9886], ["Tb", 0.9047, 0.356, 0.5458], ["Tb", 0.978, 0.0175, 0.6217], ["Tb", 0.0993, 0.4482, 0.8172], ["Tb", 0.2789, 0.5882, 0.7311], ["Tb", 0.2221, 0.2086, 0.7313], ["O", 0.7731, 0.9587, 0.9558], ["Tb", 0.735, 0.0551, 0.8298], ["O", 0.0886, 0.671, 0.5725], ["O", 0.7148, 0.2147, 0.4955], ["O", 0.5037, 0.0397, 0.4956], ["Tb", 0.5734, 0.5714, 0.548], ["Tb", 0.4295, 0.368, 0.63], ["O", 0.2511, 0.4112, 0.7689], ["Tb", 0.4388, 0.9133, 0.7332], ["O", 0.3858, 0.1944, 0.5824], ["O", 0.7889, 0.8787, 0.8001], ["O", 0.3006, 0.2612, 0.4932], ["O", 0.0067, 0.2641, 0.8135], ["Tb", 0.4149, 0.4231, 0.8138], ["O", 0.2049, 0.7615, 0.9055], ["O", 0.0161, 0.5157, 0.4983], ["O", 0.6, 0.2671, 0.6633], ["Tb", 0.9397, 0.2568, 0.888], ["O", 0.9663, 0.77, 0.9522], ["O", 0.7549, 0.5483, 0.9476], ["Tb", 0.7626, 0.9256, 0.7273]]}, "definitions": "The barrier for holes is the channel's valence edge less the insulator's, and that for electrons is the insulator's conduction edge less the channel's. By our own rule, the glass's valence edge passes over one filled level for every 20 anions, which in oxides usually puts it 0.2 to 0.7 eV under the highest, and with nitrogen can put it further. Its conduction edge passes over up to as many empty levels that are spread over fewer than ten atoms.", "run_times": ["r²SCAN and HSE06 on the channel's crystal in our DFT code (8 atoms): 26 s on 16 vCPUs (Intel Xeon).", "melt, quench and vibrations of the glass with PET-MAD, 6 runs (95 atoms): 2,027 to 2,539 s each on 4 vCPUs (AMD EPYC).", "r²SCAN relaxation of the glass in our DFT code, 6 runs (95 atoms): 109 to 561 s each on 16 vCPUs (AMD EPYC, Intel Xeon).", "levels of the glass in our DFT code, once with HSE06 and twice with dielectric-dependent PBE0, 6 runs (95 atoms): 208 to 405 s each on 16 vCPUs (AMD EPYC).", "melt and quench of the insulator on the channel with PET-MAD, 10 runs (209 atoms): 478 to 1,571 s each on 16 vCPUs (AMD EPYC, Intel Xeon).", "r²SCAN relaxation of the stack in our DFT code, 10 runs (209 atoms): 155 to 253 s each on 16 vCPUs (AMD EPYC, Intel Xeon)."]}